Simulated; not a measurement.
{"material": "amorphous SiO₂/largely crystalline HfO₂ with an oxide layer of 50% La and 50% Nb", "family": "dipole layers between amorphous silica and largely crystalline hafnia", "design": {"dopant": "La", "codopant": "Nb", "share": 50}, "added_cations_1e14_per_cm2": {"La": 3.63, "Nb": 3.63}, "method": "Learned potentials made this structure. NEP89 quenched the two films, and PET-MAD relaxed them, and then, with every mass set to 25 u, melted the middle of the stack at 5000 K, held it at 3200 K for 4.5 ps, cooled it to 1400 K in 9 ps and then to 100 K, and relaxed it. r²SCAN at 500 eV (PAW, Γ point, dipole correction) then relaxed it for up to 12 steps, towards 0.12 eV/Å. Atoms tagged 0 stayed where the potentials put them, and those tagged 2 moved as one body. The undoped stacks' and crystalline oxides' values were calculated beforehand in the DFT code, with the same PAW files. A threshold shift is the vacuum step of a blank, which is the same stack with a layer of HfO₂, less this stack's.", "check_against_measurements": "This method missed its check: for six elements, differences between mean shifts were 0.32 V off, where 0.25 was allowed and predicting no change gives 0.44. That supports a large change's direction, and not its size. The other quantities are unchecked. No measured shift was compared for Nb.", "limits": "There is no silicon channel, gate metal or fixed charge, and the layer was put at the interface by hand. The potentials have no explicit long-range electrostatics. PET-MAD's energies favour large dipoles more than r²SCAN's do, so it probably exaggerates differences between layers. The slab's free faces can set its gap. The melt's height is fixed by an assumed volume for each oxide, which the added thickness mostly repeats.", "note": "This is one small glass. Its step scatters from glass to glass by 0.6 to 1.2 V, depending on the layer, so only the mean of many is a prediction. A state's shares are as the DFT code divides it among the atoms, and another division would give other shares.", "zero_of_the_shifts": "The blank only adds HfO₂ to HfO₂, which should shift nothing, yet its vacuum step lies 0.26 ± 0.05 V from that of the stack with no layer, for an unknown cause. So the zero of these shifts is unsure by about that much, and those from the blank were mostly more negative than the measured ones.", "threshold_shift_of_all_cells_V": {"mean": -0.347, "standard_error": 0.067, "cells": 127, "mean_from_the_stack_with_no_layer": -0.077}, "r2SCAN": {"vacuum_step_hafnia_less_silica_eV": -0.798, "slab_gap_eV": 3.491, "highest_filled_state_shares": {"O": 0.95, "Si": 0.01, "Hf": 0.02, "Nb": 0.01, "La": 0.01}, "lowest_empty_state_shares": {"O": 0.29, "Si": 0.01, "Hf": 0.03, "Nb": 0.65, "La": 0.02}, "threshold_shift_V": -0.619, "largest_force_left_eV_per_angstrom": 0.077, "dopants": {"La": {"effective_coordination_number": 6.03, "oxygen_bond_angstrom": 2.455, "share_of_its_oxygens_on_Si": 0.48, "share_of_its_oxygens_on_Hf": 0.26}, "Nb": {"effective_coordination_number": 4.92, "oxygen_bond_angstrom": 1.956, "share_of_its_oxygens_on_Si": 0.35, "share_of_its_oxygens_on_Hf": 0.4}}, "Si_O_Si_bridges": 43, "oxygens_on_one_Si": 10, "O_O_bonds": 0}, "structure_from_the_learned_potentials": {"cell_angstrom": [10.5, 10.5, 30.0], "elements": "O O O O O O Si O O O O O Si Si O O Si O O Si O O Si Si O O O Si O Si Si O O O O O Si O O O Si O O Si Si Si O Si Si Si Si Si O O Si Si O O O O O Si O O Si O O O O O O O Hf O Hf Hf O Hf Hf Hf O Hf O O O O O O O Hf Hf O Hf Hf O O O O Hf O O O Hf O O O O Hf O O O O O Hf O O O Hf Hf Hf O Hf O O O Hf Hf O O O O O O O O O O Hf Hf O O O Hf O Nb O O O O O O O Nb O O O Nb O O La La La Nb O O O La O", "tags": "110111010000111101000011111101010110011010100010111110011111100110000001211121212222122121212111212211212112111221112111122221221122122221211122111111111111111111111111", "positions_angstrom": [[7.732, 2.449, 9.345], [5.265, 7.598, 13.79], [5.738, 10.232, 6.472], [3.28, 5.624, 14.584], [0.611, 5.231, 11.243], [0.329, 1.415, 14.955], [6.43, 6.566, 7.701], [2.359, 6.982, 12.209], [1.25, 0.537, 7.585], [0.655, 1.933, 5.465], [3.642, 8.702, 6.911], [6.142, 5.999, 9.222], [7.432, 0.708, 15.905], [4.954, 6.544, 10.164], [10.052, 1.336, 9.273], [3.663, 0.223, 11.075], [0.728, 7.141, 8.102], [2.189, 1.834, 9.668], [9.621, 7.134, 5.555], [8.644, 1.46, 8.44], [10.139, 5.967, 7.859], [3.02, 0.403, 5.792], [4.908, 3.703, 11.108], [7.8, 0.247, 12.899], [7.636, 7.229, 12.546], [9.438, 5.442, 13.242], [6.824, 9.741, 16.068], [1.25, 2.196, 13.872], [0.461, 9.756, 5.36], [6.242, 8.065, 12.573], [0.999, 1.764, 8.622], [4.308, 5.162, 10.715], [2.16, 6.698, 7.449], [1.02, 7.318, 9.723], [6.511, 3.762, 11.264], [4.944, 6.432, 6.986], [1.363, 0.512, 5.969], [7.607, 1.381, 11.748], [8.873, 0.758, 16.762], [7.773, 0.113, 8.214], [3.681, 1.179, 9.745], [8.379, 9.39, 6.043], [2.648, 2.758, 14.5], [7.14, 9.61, 7.1], [4.124, 10.233, 6.85], [3.674, 7.267, 7.621], [6.857, 9.76, 18.924], [10.28, 2.947, 6.45], [1.028, 6.807, 11.266], [9.13, 7.072, 13.085], [3.242, 0.254, 12.658], [7.734, 2.76, 10.931], [0.467, 3.362, 13.12], [0.056, 8.493, 7.506], [9.87, 8.713, 6.053], [4.226, 2.665, 13.95], [1.766, 1.042, 12.818], [10.339, 7.603, 12.104], [9.074, 3.57, 11.331], [4.356, 1.092, 13.524], [9.24, 10.062, 12.886], [9.252, 5.818, 6.503], [8.962, 2.128, 6.988], [5.442, 7.617, 11.248], [10.134, 4.374, 12.199], [9.746, 4.379, 5.859], [3.961, 7.389, 9.216], [6.796, 8.162, 7.764], [7.65, 5.815, 6.908], [4.055, 0.388, 8.343], [0.745, 3.134, 7.765], [4.606, 2.482, 10.064], [5.128, 6.699, 23.11], [5.182, 5.14, 17.165], [5.214, 0.47, 19.425], [8.677, 5.859, 19.218], [5.127, 2.815, 24.583], [6.865, 8.358, 20.498], [3.377, 4.111, 24.213], [1.896, 0.358, 18.944], [1.628, 2.816, 24.586], [6.879, 9.362, 24.211], [10.378, 0.332, 22.825], [6.878, 2.862, 22.629], [4.124, 7.933, 16.09], [5.13, 8.067, 24.581], [5.127, 0.008, 24.635], [0.703, 3.751, 16.049], [3.376, 2.86, 22.628], [1.551, 5.778, 19.392], [3.378, 9.362, 24.211], [5.165, 9.522, 20.872], [6.875, 4.111, 24.213], [10.33, 3.161, 20.465], [1.791, 9.513, 20.614], [1.577, 4.245, 20.785], [3.378, 0.334, 22.821], [4.987, 3.327, 15.184], [8.626, 6.698, 23.111], [10.381, 8.112, 22.625], [9.732, 2.184, 18.762], [8.661, 1.701, 20.979], [10.378, 9.359, 24.212], [1.593, 1.719, 20.674], [3.379, 5.584, 22.824], [8.575, 6.594, 17.337], [3.623, 1.759, 18.933], [1.627, 6.698, 23.109], [8.714, 3.61, 16.683], [8.619, 4.287, 20.718], [6.616, 7.057, 18.923], [8.628, 8.066, 24.582], [8.627, 0.008, 24.64], [6.945, 3.144, 20.518], [1.676, 6.138, 17.217], [3.35, 7.12, 18.843], [10.379, 2.859, 22.631], [8.551, 0.492, 19.258], [10.44, 8.616, 20.548], [3.321, 3.062, 20.482], [10.414, 10.164, 19.13], [5.129, 1.448, 23.111], [3.379, 8.111, 22.626], [1.627, 5.257, 24.636], [5.127, 5.258, 24.638], [5.134, 5.627, 19.2], [1.628, 1.448, 23.113], [8.629, 2.817, 24.586], [3.645, 9.7, 18.82], [5.091, 1.716, 21.032], [8.624, 5.257, 24.639], [6.876, 5.584, 22.823], [1.78, 6.99, 21.004], [6.881, 8.112, 22.626], [1.627, 8.066, 24.58], [6.88, 0.336, 22.823], [1.629, 0.007, 24.639], [3.469, 8.37, 20.532], [10.377, 4.112, 24.215], [10.453, 7.186, 19.198], [5.056, 6.926, 20.932], [8.484, 6.98, 20.916], [8.63, 1.449, 23.114], [10.375, 5.584, 22.825], [2.576, 7.884, 17.06], [8.59, 9.513, 20.727], [6.602, 9.636, 12.653], [3.252, 4.541, 18.962], [1.619, 9.434, 17.206], [6.832, 1.749, 19.117], [6.611, 1.987, 16.5], [5.173, 4.196, 20.602], [10.23, 2.303, 16.826], [7.003, 4.464, 18.712], [4.257, 3.463, 12.559], [9.323, 7.676, 14.563], [6.716, 3.94, 16.573], [7.202, 5.208, 15.393], [1.755, 7.714, 15.112], [0.421, 9.574, 14.26], [9.942, 5.668, 15.892], [3.031, 4.045, 16.564], [3.274, 7.272, 13.945], [7.627, 1.029, 14.319], [2.896, 9.356, 13.348], [10.382, 4.68, 18.922], [6.586, 7.56, 16.373], [1.405, 1.769, 17.526]]}, "structure_after_r2SCAN": {"cell_angstrom": [10.5, 10.5, 30.0], "elements": "O O O O O O Si O O O O O Si Si O O Si O O Si O O Si Si O O O Si O Si Si O O O O O Si O O O Si O O Si Si Si O Si Si Si Si Si O O Si Si O O O O O Si O O Si O O O O O O O Hf O Hf Hf O Hf Hf Hf O Hf O O O O O O O Hf Hf O Hf Hf O O O O Hf O O O Hf O O O O Hf O O O O O Hf O O O Hf Hf Hf O Hf O O O Hf Hf O O O O O O O O O O Hf Hf O O O Hf O Nb O O O O O O O Nb O O O Nb O O La La La Nb O O O La O", "tags": "110111010000111101000011111101010110011010100010111110011111100110000001211121212222122121212111212211212112111221112111122221221122122221211122111111111111111111111111", "positions_angstrom": [[7.7, 2.477, 9.273], [5.336, 7.46, 13.766], [5.738, 10.232, 6.472], [3.25, 5.514, 14.469], [0.577, 5.17, 11.12], [0.195, 1.316, 14.78], [6.43, 6.566, 7.701], [2.37, 6.88, 12.112], [1.25, 0.537, 7.585], [0.655, 1.933, 5.465], [3.642, 8.702, 6.911], [6.142, 5.999, 9.222], [7.293, 0.623, 15.704], [4.921, 6.497, 10.146], [10.048, 1.34, 9.269], [3.675, 0.171, 11.025], [0.728, 7.141, 8.102], [2.182, 1.816, 9.672], [9.621, 7.134, 5.555], [8.644, 1.46, 8.44], [10.139, 5.967, 7.859], [3.02, 0.403, 5.792], [4.872, 3.644, 11.062], [7.765, 0.169, 12.752], [7.634, 7.122, 12.348], [9.442, 5.343, 13.15], [6.673, 9.664, 15.839], [1.181, 2.062, 13.737], [0.461, 9.756, 5.36], [6.248, 7.962, 12.514], [0.999, 1.764, 8.622], [4.285, 5.102, 10.656], [2.16, 6.698, 7.449], [1.016, 7.324, 9.703], [6.468, 3.698, 11.276], [4.944, 6.432, 6.986], [1.363, 0.512, 5.969], [7.558, 1.276, 11.578], [8.732, 0.652, 16.562], [7.773, 0.113, 8.214], [3.675, 1.159, 9.731], [8.379, 9.39, 6.043], [2.566, 2.603, 14.408], [7.14, 9.61, 7.1], [4.124, 10.233, 6.85], [3.674, 7.267, 7.621], [6.673, 9.673, 18.701], [10.28, 2.947, 6.45], [1.029, 6.735, 11.211], [9.096, 6.963, 12.97], [3.238, 0.135, 12.597], [7.683, 2.711, 10.87], [0.5, 3.242, 12.916], [0.056, 8.493, 7.506], [9.87, 8.713, 6.053], [4.135, 2.552, 13.856], [1.739, 0.873, 12.746], [10.341, 7.517, 12.058], [9.029, 3.502, 11.262], [4.329, 0.981, 13.483], [9.204, 9.988, 12.752], [9.252, 5.818, 6.503], [8.962, 2.128, 6.988], [5.353, 7.56, 11.248], [10.129, 4.29, 12.082], [9.746, 4.379, 5.859], [3.961, 7.389, 9.216], [6.796, 8.162, 7.764], [7.65, 5.815, 6.908], [4.055, 0.388, 8.343], [0.745, 3.134, 7.765], [4.614, 2.454, 9.984], [4.93, 6.629, 22.888], [5.01, 5.074, 16.981], [5.024, 0.394, 19.191], [8.477, 5.776, 19.03], [4.929, 2.745, 24.361], [6.681, 8.294, 20.285], [3.179, 4.041, 23.991], [1.695, 0.288, 18.722], [1.43, 2.746, 24.364], [6.681, 9.292, 23.989], [10.18, 0.262, 22.603], [6.679, 2.792, 22.407], [3.98, 7.89, 15.901], [4.932, 7.998, 24.359], [4.929, -0.062, 24.413], [0.551, 3.652, 15.814], [3.177, 2.791, 22.406], [1.355, 5.703, 19.192], [3.18, 9.292, 23.989], [4.968, 9.452, 20.634], [6.677, 4.042, 23.991], [10.136, 3.087, 20.248], [1.603, 9.452, 20.391], [1.377, 4.176, 20.578], [3.18, 0.264, 22.599], [4.876, 3.261, 15.072], [8.427, 6.628, 22.889], [10.183, 8.042, 22.403], [9.542, 2.106, 18.552], [8.472, 1.629, 20.758], [10.18, 9.289, 23.99], [1.401, 1.647, 20.447], [3.181, 5.514, 22.602], [8.37, 6.469, 17.146], [3.447, 1.699, 18.708], [1.429, 6.628, 22.887], [8.559, 3.507, 16.482], [8.429, 4.216, 20.514], [6.45, 6.963, 18.746], [8.43, 7.997, 24.36], [8.429, -0.062, 24.418], [6.763, 3.057, 20.302], [1.519, 6.058, 17.029], [3.166, 7.05, 18.633], [10.18, 2.789, 22.409], [8.369, 0.406, 19.038], [10.251, 8.537, 20.327], [3.133, 2.984, 20.27], [10.229, 10.067, 18.894], [4.931, 1.378, 22.888], [3.181, 8.041, 22.404], [1.429, 5.187, 24.414], [4.929, 5.188, 24.416], [4.957, 5.546, 19.007], [1.429, 1.378, 22.891], [8.431, 2.747, 24.364], [3.437, 9.621, 18.575], [4.892, 1.632, 20.805], [8.426, 5.187, 24.417], [6.678, 5.514, 22.601], [1.574, 6.935, 20.783], [6.683, 8.042, 22.403], [1.429, 7.996, 24.358], [6.682, 0.266, 22.601], [1.43, -0.063, 24.416], [3.274, 8.306, 20.315], [10.178, 4.042, 23.993], [10.257, 7.112, 18.974], [4.851, 6.856, 20.718], [8.308, 6.921, 20.711], [8.431, 1.379, 22.892], [10.177, 5.514, 22.603], [2.421, 7.825, 16.865], [8.404, 9.446, 20.509], [6.585, 9.535, 12.559], [3.067, 4.475, 18.784], [1.418, 9.356, 16.922], [6.644, 1.663, 18.908], [6.468, 1.882, 16.315], [4.992, 4.114, 20.398], [10.043, 2.225, 16.618], [6.821, 4.369, 18.515], [4.145, 3.334, 12.457], [9.202, 7.59, 14.443], [6.531, 3.856, 16.369], [7.038, 5.093, 15.187], [1.668, 7.564, 14.928], [0.362, 9.456, 14.143], [9.848, 5.601, 15.776], [2.86, 3.932, 16.432], [3.279, 7.169, 13.857], [7.554, 0.992, 14.14], [2.945, 9.217, 13.254], [10.192, 4.606, 18.697], [6.453, 7.469, 16.168], [1.231, 1.732, 17.35]]}, "run_times": ["melt and quench of 2 cells with the learned potential PET-MAD, 64 runs (168 atoms): 2,417 to 5,120 s each on 4 vCPUs (AMD EPYC, Intel Xeon).", "r²SCAN relaxation, 127 runs (168 atoms): 125 to 1,059 s each on 16 vCPUs (AMD EPYC, Intel Xeon).", "HSE06 single point, 4 runs (168 atoms): 414 to 1,059 s each on 16 vCPUs (AMD EPYC, Intel Xeon)."]}